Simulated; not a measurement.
{"formula": "AgCrF4", "space_group": "P2_1/c", "property": "a calculation that gave no result", "of": {"calculation": "magnetocrystalline anisotropy", "settings": {"functional": "r2SCAN", "self-consistent": false}}, "method": {"name": "magnetocrystalline anisotropy, for the crystal as relaxed in r²SCAN+U (U = 1 eV on Cr)", "program": "dft"}, "notes": ["The remaining notes are on the crystal's structure and ground state.", "In our tests on five chlorides and bromides, the gap in r²SCAN with a U was up to 1.5 eV too narrow. We have tested no fluoride, whose gap may be several eV too narrow.", "r²SCAN+U can choose the wrong magnetic order, or give one to a crystal that really has none."], "caution": "The crystal's structure or ground state is in some doubt; see the notes after the results.", "structure": {"cell": {"a": 5.975, "b": 4.957, "c": 5.253, "beta": 97.3}, "sites": [["Ag", "2a", 0, 0, 0], ["Cr", "2d", 0.5, 0, 0.5], ["F", "4e", 0.2014, 0.1201, 0.4154], ["F", "4e", 0.4104, 0.8167, 0.7958]], "relaxed_in": "r²SCAN+U (U = 1 eV on Cr)", "starting_structure": "a calculated one, made by putting other elements into a structure from the Materials Project or the Crystallography Open Database and relaxing it with the learned potential PET-OMat"}, "ground_state": {"method": "r²SCAN+U", "program": "dft", "energy_above_hull_meV_per_atom": 13, "magnetic_order": "ferromagnetic", "kind_of_order_is_decided_in_this_method": false}, "notes_on_the_results": {"notes": ["The anisotropy is not settled, since spin–orbit coupling cants the spins or mixes the levels too strongly for second variation to hold. Second variation gives K = 0.200 MJ/m³, which isn't given as a value. Spin–orbit coupling is added to the collinear state by second variation. In r²SCAN the spin moments within atomic spheres are Cr 2.38 μB. This calculation leaves out the U, so its moments and gap differ from the ground state's. The net spin moment gives μ₀M = 0.45 T. Without spin–orbit coupling, and on a rough k-mesh, the gap is about 1.8 eV. The finest k-mesh has 600 points, with 93 empty bands and a smearing of 0.05 eV.", "The remaining notes are on the crystal's structure and ground state.", "The crystal's relaxation moved far from the starting structure.", "The magnetic order is undecided, since the lowest states are too close to rank with confidence.", "The gap depends on the order: in r²SCAN+U and on the same k-points, another state, with opposed spins and no net moment, has a gap that is 0.44 eV wider."]}, "run_times": {"this_calculation": ["r²SCAN single point with force-theorem magnetic anisotropy (12 atoms, 75 k-points, spin-polarised): 37 s on 4 vCPUs (AMD EPYC).", "r²SCAN single point with force-theorem magnetic anisotropy (12 atoms, 75 k-points, 600-point k-mesh for the non-self-consistent bands, spin-polarised): 44 s on 16 vCPUs (AMD EPYC).", "pymatgen, Ewald sums of magnetic dipoles: 1 s on 4 vCPUs (AMD EPYC).", "Together these used 14 vCPU-minutes."]}}